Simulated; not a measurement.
{"formula": "Sr3MgPt8", "space_group": "R3m", "property": "relaxed structure and formation energy", "method": {"name": "r²SCAN", "program": "our DFT code", "known_error": "On alloys and other crystals with few anions or none in our tests, it missed measured formation enthalpies by 0.05 eV per atom and volumes by 1.5% on average. Its competing phases and elements may have used any of our builds. Put on one zero, their energies agreed within 0.13 meV per atom in nine of ten, but about one magnetic run in fifty ended in another state."}, "notes": ["A learned potential took the relaxation's first steps, and DFT finished it. No distortion of lower symmetry was looked for, except any that an order of spins or orbitals brings, so the crystal may be unstable against one.", "The values with spin–orbit coupling rest on a further run, with no atom moved. All the others leave it out. In our tests on six compounds, our DFT code and VASP differed by 0.01 eV per atom on average in the coupling's effect on the formation energy.", "The hull is built from a list of measured and predicted phases of these elements, in the same method. Most of those were relaxed by a learned potential and then loosely by DFT, which in a few left the potential's cell as it was.", "In our tests the cohesive energies of 22 transition metals missed by 0.4 eV per atom on average, and a compound carries its elements' errors in proportion.", "The states at the Fermi level are averaged over about 0.1 eV.", "A label such as Sr1 counts that element's sites, in the structure's order.", "The formation energy is relative to fcc Sr (ferromagnetic in r²SCAN, unlike the real metal; the moments lower that metal by about 8 meV per Sr atom), hcp Mg and fcc Pt.", "Our list of phases has no other structure of this formula, so none was compared."], "structure": {"cell": {"a": 5.464, "c": 26.777}, "sites": [["Sr", "3a", 0, 0, 0], ["Sr", "3a", 0, 0, 0.1265], ["Sr", "3a", 0, 0, 0.5043], ["Mg", "3a", 0, 0, 0.6287], ["Pt", "3a", 0, 0, 0.3134], ["Pt", "3a", 0, 0, 0.8141], ["Pt", "9b", 0.1655, 0.8345, 0.8995], ["Pt", "9b", 0.1687, 0.8313, 0.3951]], "relaxed_in": "r²SCAN", "before_relaxation": {"source": "a calculated one from the Alexandria database", "space_group": "R3m", "cell": {"a": 5.518, "c": 26.88}, "sites": [["Sr", "3a", 0, 0, 0], ["Sr", "3a", 0, 0, 0.1267], ["Sr", "3a", 0, 0, 0.5048], ["Mg", "3a", 0, 0, 0.628], ["Pt", "3a", 0, 0, 0.3137], ["Pt", "3a", 0, 0, 0.8144], ["Pt", "9b", 0.1657, 0.8343, 0.8996], ["Pt", "9b", 0.1686, 0.8314, 0.3954]]}}, "values": {"formation_energy_eV_per_atom": -0.856, "energy_above_hull_meV_per_atom": 34, "cohesive_energy_eV_per_atom": 5.23, "band_gap_eV": 0.0, "states_at_fermi_level_per_eV_per_atom": 0.54, "unenhanced_sommerfeld_coefficient_mJ_per_K2_per_mol_of_atoms": 1.27, "density_g_per_cm3": 13.3, "volume_Å3_per_atom": 19.23, "magnetic_order": "none", "formation_energy_with_spin_orbit_eV_per_atom": -0.825, "band_gap_with_spin_orbit_eV": 0.0, "states_at_fermi_level_with_spin_orbit_per_eV_per_atom": 0.58, "dimensions_of_bonding": 3, "is_polar": true, "nearest_neighbours_Å": {"Pt–Pt": 2.68, "Mg–Pt": 3.09, "Sr–Pt": 3.11}, "neighbours": {"Sr1": "12 Pt (3 at 3.11, 6 at 3.19 and 3 at 3.20 Å), 3 Mg at 3.31 Å and 1 Sr at 3.39 Å", "Sr2": "12 Pt (3 at 3.20, 6 at 3.24 and 3 at 3.26 Å) and 4 Sr (3 at 3.37 and 1 at 3.39 Å)", "Sr3": "12 Pt (6 at 3.20, 3 at 3.22 and 3 at 3.33 Å), 1 Mg at 3.33 Å and 3 Sr at 3.37 Å", "Mg": "12 Pt (3 at 3.09, 3 at 3.19 and 6 at 3.20 Å) and 4 Sr (3 at 3.31 and 1 at 3.33 Å)", "Pt1": "6 Pt (3 at 2.68 and 3 at 2.71 Å), 3 Mg at 3.19 Å and 3 Sr at 3.20 Å [icosahedron]", "Pt2": "6 Pt (3 at 2.77 and 3 at 2.78 Å) and 6 Sr (3 at 3.20 and 3 at 3.22 Å) [icosahedron]", "Pt3": "6 Pt at 2.68 to 2.77 Å, 4 Sr (1 at 3.11, 2 at 3.20 and 1 at 3.26 Å) and 2 Mg at 3.20 Å [icosahedron]", "Pt4": "6 Pt at 2.70 to 2.78 Å, 1 Mg at 3.09 Å and 5 Sr (2 at 3.19, 2 at 3.24 and 1 at 3.33 Å) [icosahedron]"}, "lowest_mixture_of_other_formulas": [{"formula": "SrPt2", "space_group": "Fd-3m", "share_of_atoms": 0.75, "formation_energy_eV_per_atom": -0.946, "structure_is_from": "the Materials Project"}, {"formula": "MgPt3", "space_group": "Pm-3m", "share_of_atoms": 0.167, "formation_energy_eV_per_atom": -0.625, "structure_is_from": "the Materials Project"}, {"formula": "MgPt", "space_group": "P4/mmm", "share_of_atoms": 0.083, "formation_energy_eV_per_atom": -0.912, "structure_is_by_analogy": true}], "energy_above_that_mixture_meV_per_atom": 34}, "notes_on_the_results": {"notes": ["No lower state came from starting with parallel spins."]}, "run_times": {"relaxation_and_ground_state": ["The learned potential PET-MAD, first guess at the structure, which DFT may not use (12 atoms): 10 s on 4 vCPUs (AMD EPYC).", "Our DFT code, r²SCAN single point, 5 runs (12 atoms): from 17 s (49 k-points, spin-polarised) to 36 s (500 k-points) on 4 vCPUs (AMD EPYC), summing to 2.3 min.", "Our DFT code, r²SCAN relaxation (12 atoms, 196 k-points, 5 steps): 16 s on 16 vCPUs (AMD EPYC).", "Our DFT code, r²SCAN single point with band energies (12 atoms, 196 k-points, bands at 98 k-points): 15 s on 16 vCPUs (AMD EPYC).", "Our DFT code, r²SCAN single point with density of states (12 atoms, 108 k-points, 864-point k-mesh for the density of states): 17 s on 16 vCPUs (AMD EPYC).", "Our DFT code, r²SCAN+SOC single point with density of states (12 atoms, 108 k-points, 864-point k-mesh for the density of states): 43 s on 16 vCPUs (AMD EPYC).", "Together these used 34 vCPU-minutes."]}}